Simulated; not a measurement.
{"material": "amorphous SiO₂/largely crystalline HfO₂ with an oxide layer of Ag, at 10.9×10¹⁴ cations/cm²", "family": "thinner and thicker dipole layers between amorphous silica and largely crystalline hafnia", "design": {"dopant": "Ag", "codopant": null, "share": 50, "cations": 12}, "added_cations_1e14_per_cm2": {"Ag": 10.88}, "method": "Learned potentials made this structure. NEP89 quenched the two films, and PET-MAD relaxed them, and then, with every mass set to 25 u, melted the middle of the stack at 5000 K, held it at 3200 K for 4.5 ps, cooled it to 1400 K in 9 ps and then to 100 K, and relaxed it. r²SCAN at 500 eV (PAW, Γ point, dipole correction) then relaxed it for up to 12 steps, towards 0.12 eV/Å. Atoms tagged 0 stayed where the potentials put them, and those tagged 2 moved as one body. The undoped stacks' and crystalline oxides' values were calculated beforehand in the DFT code, with the same PAW files. A threshold shift is the vacuum step of a blank, which is the same stack with a layer of HfO₂, less this stack's. The blank's layer has as many cations as this one. What HSE06 adds to the blank is taken from a blank with eight. No cell was tested for whether bonds still join the silica to the hafnia.", "check_against_measurements": "At this dose the method failed its check. With La, Al and Y, mean shifts from the blank were 0.37 V off, where predicting no shift gives 0.29, though the three came out in the measured order. From the stack with no layer, which wasn't the check's zero, they were 0.20 V off. The measured values were interpolated or scaled from other doses, and the other elements and quantities are unchecked at this one. No measured shift was compared for Ag.", "limits": "There is no silicon channel, gate metal or fixed charge, and the layer was put at the interface by hand. The potentials have no explicit long-range electrostatics. PET-MAD's energies favour large dipoles more than r²SCAN's do, so it probably exaggerates differences between layers. The slab's free faces can set its gap. The melt's height is fixed by an assumed volume for each oxide, which the added thickness mostly repeats.", "note": "This is one small glass. Its step scatters from glass to glass by 0.6 to 1.2 V, depending on the layer, so only the mean of many is a prediction. A state's shares are as the DFT code divides it among the atoms, and another division would give other shares.", "zero_of_the_shifts": "The blank only adds HfO₂ to HfO₂, which should shift nothing, yet its vacuum step lies 0.41 ± 0.05 V from that of the stack with no layer, for an unknown cause. So the zero of these shifts is unsure by about that much, and those from the blank were mostly more negative than the measured ones.", "threshold_shift_of_all_cells_V": {"mean": -1.134, "standard_error": 0.082, "cells": 111, "mean_from_the_stack_with_no_layer": -0.73}, "r2SCAN": {"vacuum_step_hafnia_less_silica_eV": -0.927, "slab_gap_eV": 0.974, "highest_filled_state_shares": {"O": 0.45, "Si": 0.01, "Hf": 0.02, "Ag": 0.52}, "lowest_empty_state_shares": {"O": 0.56, "Si": 0.01, "Hf": 0.02, "Ag": 0.41}, "threshold_shift_V": -0.729, "largest_force_left_eV_per_angstrom": 0.077, "dopants": {"Ag": {"effective_coordination_number": 2.75, "oxygen_bond_angstrom": 2.305, "share_of_its_oxygens_on_Si": 0.3, "share_of_its_oxygens_on_Hf": 0.74}}, "Si_O_Si_bridges": 46, "oxygens_on_one_Si": 4, "O_O_bonds": 0}, "structure_from_the_learned_potentials": {"cell_angstrom": [10.5, 10.5, 30.0], "elements": "O O O O O O O O Si O Si O O O Si O Si O O Si O Si O O Si Si Si O O O Si O O O Si O Si O O O Si O O O O O O O O Si Si Si Si O Si O O O O Si O O Si O Si O Si O O O Si Si Hf O O Hf Hf O O O O Hf O O O O O Hf O Hf O O O O Hf O O Hf O Hf O Hf O O O O O O Hf O O O O Hf Hf Hf O Hf O O Hf O O O Hf O Hf O O O Hf Hf O O Hf O Hf O O O Hf O Hf O Ag Ag O Ag O Ag O Ag Ag Ag Ag Ag O O Ag Ag O Ag", "tags": "001010101101101100101000000111100101010101101000101000101111001110101011212122221212212111121121211212122211222212112122112122122122112111121211111111111111111111", "positions_angstrom": [[5.346, 7.885, 5.772], [6.791, 5.822, 6.173], [6.527, 10.068, 10.562], [0.037, 2.566, 6.988], [7.968, 8.385, 12.235], [3.437, 4.273, 8.407], [8.866, 5.512, 12.418], [1.665, 0.792, 6.02], [3.886, 9.015, 11.56], [7.081, 1.966, 10.529], [1.586, 2.216, 6.782], [7.359, 4.904, 10.324], [0.397, 9.1, 11.183], [2.336, 8.826, 7.518], [7.554, 0.562, 9.83], [1.726, 3.489, 10.165], [7.77, 0.373, 6.62], [4.191, 5.452, 6.148], [7.468, 3.438, 12.567], [1.474, 7.513, 7.995], [5.172, 2.13, 12.519], [8.383, 5.905, 6.442], [7.542, 0.557, 8.216], [5.347, 9.317, 7.968], [9.937, 8.491, 6.232], [5.214, 8.133, 9.083], [2.143, 9.734, 6.157], [9.464, 3.756, 17.584], [5.268, 8.671, 12.304], [3.976, 8.634, 9.985], [10.185, 0.015, 11.447], [5.153, 6.782, 8.167], [8.458, 3.424, 8.307], [2.587, 2.477, 12.427], [2.932, 2.97, 9.222], [3.55, 0.102, 11.761], [5.375, 6.476, 6.57], [8.316, 9.755, 14.934], [8.534, 5.994, 8.067], [0.32, 3.824, 12.245], [9.028, 3.075, 6.809], [7.32, 0.866, 13.033], [9.908, 4.96, 10.028], [8.937, 9.77, 6.321], [0.715, 6.457, 11.856], [9.098, 7.178, 5.695], [3.725, 9.862, 5.716], [1.899, 6.135, 7.215], [9.041, 0.198, 10.338], [8.52, 4.809, 9.177], [6.673, 8.645, 11.407], [2.922, 4.879, 6.976], [5.168, 9.394, 6.34], [10.449, 7.977, 7.686], [8.582, 0.556, 14.013], [0.84, 8.941, 5.453], [6.402, 7.685, 10.097], [0.686, 1.274, 11.119], [9.834, 0.273, 13.007], [1.244, 2.714, 11.485], [6.382, 10.398, 5.907], [2.355, 1.893, 8.168], [1.326, 7.782, 11.133], [3.991, 2.224, 10.189], [6.768, 2.064, 12.122], [8.192, 1.866, 6.112], [3.856, 1.67, 11.712], [2.261, 3.598, 6.184], [1.603, 7.329, 9.599], [8.988, 4.465, 5.957], [10.22, 5.238, 11.581], [7.352, 4.977, 11.966], [3.934, 2.374, 24.122], [4.631, 5.736, 17.391], [2.645, 4.128, 24.492], [5.331, 0.658, 18.202], [1.269, 4.126, 23.022], [0.146, 9.377, 22.726], [7.926, 5.87, 22.532], [7.921, 9.371, 22.531], [1.207, 2.423, 18.861], [3.931, 9.374, 24.123], [6.712, 5.888, 18.79], [5.4, 5.875, 22.724], [5.085, 7.624, 24.543], [6.643, 4.109, 20.861], [2.673, 9.375, 22.54], [5.498, 7.524, 18.128], [1.497, 4.162, 20.867], [0.136, 4.314, 19.181], [4.011, 1.032, 19.652], [7.891, 7.623, 24.484], [9.555, 0.973, 17.594], [3.924, 4.106, 19.779], [1.268, 7.627, 23.024], [7.129, 7.612, 20.89], [2.64, 0.625, 24.494], [0.239, 0.427, 19.205], [1.42, 9.448, 18.572], [3.936, 5.874, 24.12], [6.868, 2.279, 18.676], [6.52, 4.126, 23.017], [1.423, 0.811, 20.875], [10.331, 7.627, 24.547], [5.087, 4.125, 24.545], [2.643, 7.628, 24.495], [6.64, 0.65, 20.946], [10.38, 7.337, 17.016], [9.179, 9.374, 24.115], [2.676, 5.878, 22.539], [0.149, 2.377, 22.726], [5.395, 9.377, 22.727], [4.502, 2.506, 17.48], [9.181, 2.376, 24.116], [5.45, 4.132, 18.291], [8.13, 2.273, 16.884], [5.082, 0.626, 24.547], [2.682, 2.372, 20.335], [7.889, 0.627, 24.48], [10.33, 0.626, 24.544], [0.5, 7.679, 18.943], [6.663, 7.488, 16.366], [7.892, 4.128, 24.493], [1.611, 5.765, 18.717], [6.512, 0.626, 23.015], [7.923, 2.384, 22.532], [7.833, 9.512, 20.407], [0.152, 5.878, 22.731], [10.334, 4.124, 24.546], [1.472, 7.391, 20.803], [1.266, 0.626, 23.022], [9.181, 5.874, 24.118], [9.105, 0.825, 20.355], [9.152, 3.859, 20.416], [6.515, 7.626, 23.014], [6.501, 1.015, 16.445], [2.853, 5.897, 20.354], [6.548, 9.417, 18.876], [4.728, 9.389, 17.224], [2.674, 2.372, 22.54], [7.883, 5.746, 20.418], [5.397, 2.377, 22.726], [7.793, 2.339, 20.494], [9.609, 6.156, 19.492], [8.403, 5.983, 16.706], [0.592, 5.804, 15.782], [6.82, 3.922, 16.593], [0.877, 2.95, 16.49], [9.571, 9.006, 19.533], [4.599, 2.773, 15.264], [6.216, 5.704, 12.792], [2.953, 4.802, 16.502], [7.588, 7.447, 14.201], [9.35, 4.101, 14.514], [1.91, 3.956, 14.201], [9.741, 9.38, 16.647], [8.837, 1.877, 14.959], [2.622, 8.133, 12.049], [3.35, 9.354, 20.294], [6.553, 9.504, 16.071], [4.172, 7.24, 19.645], [6.391, 4.948, 14.795]]}, "structure_after_r2SCAN": {"cell_angstrom": [10.5, 10.5, 30.0], "elements": "O O O O O O O O Si O Si O O O Si O Si O O Si O Si O O Si Si Si O O O Si O O O Si O Si O O O Si O O O O O O O O Si Si Si Si O Si O O O O Si O O Si O Si O Si O O O Si Si Hf O O Hf Hf O O O O Hf O O O O O Hf O Hf O O O O Hf O O Hf O Hf O Hf O O O O O O Hf O O O O Hf Hf Hf O Hf O O Hf O O O Hf O Hf O O O Hf Hf O O Hf O Hf O O O Hf O Hf O Ag Ag O Ag O Ag O Ag Ag Ag Ag Ag O O Ag Ag O Ag", "tags": "001010101101101100101000000111100101010101101000101000101111001110101011212122221212212111121121211212122211222212112122112122122122112111121211111111111111111111", "positions_angstrom": [[5.346, 7.885, 5.772], [6.791, 5.822, 6.173], [6.542, 10.106, 10.58], [0.037, 2.566, 6.988], [8.015, 8.409, 12.186], [3.437, 4.273, 8.407], [8.896, 5.508, 12.408], [1.665, 0.792, 6.02], [3.902, 8.994, 11.56], [7.152, 1.991, 10.498], [1.586, 2.216, 6.782], [7.368, 4.935, 10.322], [0.443, 9.076, 11.136], [2.336, 8.826, 7.518], [7.584, 0.568, 9.824], [1.748, 3.5, 10.178], [7.77, 0.373, 6.62], [4.191, 5.452, 6.148], [7.438, 3.477, 12.552], [1.474, 7.513, 7.995], [5.207, 2.084, 12.454], [8.383, 5.905, 6.442], [7.542, 0.557, 8.216], [5.347, 9.317, 7.968], [9.937, 8.491, 6.232], [5.214, 8.133, 9.083], [2.143, 9.734, 6.157], [9.867, 3.841, 17.407], [5.294, 8.669, 12.293], [3.979, 8.624, 9.984], [10.233, -0.008, 11.39], [5.153, 6.782, 8.167], [8.458, 3.424, 8.307], [2.618, 2.434, 12.394], [2.932, 2.97, 9.222], [3.551, 0.074, 11.749], [5.375, 6.476, 6.57], [8.386, 9.885, 14.91], [8.534, 5.994, 8.067], [0.327, 3.793, 12.238], [9.028, 3.075, 6.809], [7.396, 0.916, 12.991], [9.918, 4.933, 10.014], [8.937, 9.77, 6.321], [0.741, 6.424, 11.837], [9.098, 7.178, 5.695], [3.725, 9.862, 5.716], [1.899, 6.135, 7.215], [9.072, 0.167, 10.299], [8.52, 4.809, 9.177], [6.696, 8.666, 11.396], [2.922, 4.879, 6.976], [5.168, 9.394, 6.34], [10.449, 7.977, 7.686], [8.681, 0.64, 13.937], [0.84, 8.941, 5.453], [6.423, 7.722, 10.078], [0.716, 1.266, 11.062], [9.908, 0.24, 12.953], [1.263, 2.696, 11.481], [6.382, 10.398, 5.907], [2.355, 1.893, 8.168], [1.354, 7.749, 11.12], [4.003, 2.202, 10.155], [6.801, 2.092, 12.081], [8.192, 1.866, 6.112], [3.883, 1.634, 11.671], [2.261, 3.598, 6.184], [1.629, 7.299, 9.588], [8.988, 4.465, 5.957], [10.24, 5.205, 11.566], [7.366, 5.011, 11.967], [4.267, 2.515, 23.915], [5.028, 5.831, 17.47], [2.978, 4.268, 24.285], [5.809, 0.81, 18.373], [1.602, 4.267, 22.815], [0.479, 9.517, 22.518], [8.259, 6.01, 22.324], [8.254, 9.512, 22.324], [1.608, 2.556, 18.65], [4.264, 9.515, 23.915], [7.223, 6.146, 18.588], [5.732, 6.016, 22.517], [5.418, 7.765, 24.336], [7.004, 4.259, 20.495], [3.005, 9.515, 22.332], [5.879, 7.659, 18.045], [1.822, 4.298, 20.673], [0.542, 4.463, 18.982], [4.366, 1.104, 19.691], [8.223, 7.764, 24.276], [9.92, 1.092, 17.406], [4.296, 4.273, 19.805], [1.601, 7.768, 22.817], [7.53, 7.751, 20.711], [2.973, 0.765, 24.286], [0.654, 0.531, 18.977], [1.829, 9.568, 18.313], [4.269, 6.015, 23.913], [7.385, 2.361, 18.536], [6.853, 4.267, 22.81], [1.766, 0.958, 20.669], [10.664, 7.768, 24.34], [5.42, 4.266, 24.337], [2.975, 7.768, 24.288], [7.003, 0.79, 20.664], [10.704, 7.389, 16.795], [9.512, 9.515, 23.908], [3.009, 6.019, 22.331], [0.482, 2.518, 22.519], [5.728, 9.518, 22.52], [4.95, 2.672, 17.716], [9.514, 2.516, 23.908], [5.924, 4.294, 18.431], [8.498, 2.409, 16.742], [5.415, 0.767, 24.339], [3.039, 2.522, 20.16], [8.222, 0.768, 24.272], [10.662, 0.766, 24.336], [0.911, 7.806, 18.698], [6.734, 7.722, 16.149], [8.225, 4.269, 24.285], [2.026, 5.888, 18.514], [6.845, 0.767, 22.807], [8.256, 2.524, 22.324], [8.282, 9.628, 20.227], [0.485, 6.018, 22.524], [10.667, 4.265, 24.338], [1.809, 7.533, 20.589], [1.599, 0.767, 22.815], [9.514, 6.014, 23.91], [9.54, 0.93, 20.195], [9.564, 4.03, 20.251], [6.848, 7.767, 22.806], [6.693, 1.19, 16.37], [3.213, 6.04, 20.197], [7.057, 9.491, 18.69], [5.077, 9.627, 17.269], [3.007, 2.513, 22.333], [8.328, 5.914, 20.225], [5.73, 2.518, 22.519], [8.305, 2.461, 20.317], [10.029, 6.293, 19.279], [8.767, 6.088, 16.52], [1.141, 5.91, 15.596], [7.222, 4.106, 16.574], [1.328, 3.088, 16.317], [10.009, 9.128, 19.345], [5.06, 2.718, 15.438], [6.244, 5.775, 12.774], [3.45, 4.838, 16.453], [7.733, 7.503, 14.152], [9.724, 4.231, 14.528], [2.514, 4.037, 14.097], [9.994, 9.446, 16.464], [9.022, 1.995, 14.79], [2.647, 8.096, 12.044], [3.81, 9.461, 20.105], [6.672, 9.731, 16.002], [4.574, 7.384, 19.597], [6.523, 5.053, 14.803]]}, "run_times": ["melt and quench of 2 cells with the learned potential PET-MAD, 64 runs (162 atoms): 2,714 to 6,648 s each on 4 vCPUs (AMD EPYC, Intel Xeon).", "r²SCAN relaxation, 126 runs (162 atoms): 126 to 1,139 s each on 16 vCPUs (AMD EPYC, Intel Xeon).", "HSE06 single point, 3 runs (162 atoms): 479 to 527 s each on 16 vCPUs (AMD EPYC)."]}